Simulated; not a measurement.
{"formula": "Sr3Pd8Zn", "space_group": "R3m", "property": "optical response and colour of a metal", "method": {"name": "r²SCAN", "program": "dft", "known_error": "In our tests on 21 metals, its reflectance near 633 nm missed the measured one by 4 percentage points in the median, but by 19 to 28 in copper, TiN and AuAl₂, and in an earlier test by 38 in VN."}, "notes": ["The spectrum is that of independent particles, without local fields or spin–orbit coupling. The free electrons' damping isn't calculated, but taken as 0.1 eV. The transitions between bands are smeared by 0.1 eV, and their lifetimes, which would smooth peaks and dips, are left out.", "A reflectance is a flat surface's at normal incidence, and the colour is that of its mirror reflection in daylight. They and ε are means over polarisations. The film is free-standing and has that mean ε, and the sunlight is AM1.5G. The sphere is far smaller than the wavelength, and a value for a range is a mean over photon energy.", "The lowest plasmon is taken as the first energy at which ε₁ rises through zero with an ε₂ under 2, or under 5 if that zero is sharp. The strongest peak of energy loss can lie far higher. Over 8 eV ε₁ often grazes zero, so the plasmon can be many eV wide, and another zero could have counted. Its energy hasn't been tested against measurement."], "values": {"unscreened_plasma_energy_of_free_electrons_eV": 3.14, "least_unscreened_plasma_energy_over_polarisations_eV": 2.88, "polarisation_of_plasmon_and_onset": "across c", "lowest_plasmon_eV": 9.07, "interband_onset_eV": null, "reflectance_percent": {"450 nm": 51, "550 nm": 53, "633 nm": 59, "650 nm": 60}, "permittivity_at_633_nm": {"ε1": -6.3, "ε2": 17}, "interband_ε2": {"0.5 eV": 39, "0.75 eV": 41, "1 eV": 32, "1.25 eV": 29, "1.5 eV": 30, "2 eV": 16, "3 eV": 10, "5 eV": 5.7}, "plasmonic_quality_−ε1/ε2_at_633_nm": 0.37, "colour_CIELAB": {"L*": 78, "a*": 3, "b*": 3, "C*": 5}, "sunlight_absorbed_by_an_opaque_piece_percent": 42, "daylight_through_a_10_nm_film_percent": 30, "width_of_hyperbolic_range_eV": 0.0, "absorption_of_a_small_sphere_in_water_um2_per_um3": {"400 to 700 nm": 20, "700 to 1350 nm": 4.9}, "mean_interband_ε2_from_800_to_2500_nm": 36}, "structure": {"cell": {"a": 5.494, "c": 26.686}, "sites": [["Sr", "3a", 0, 0, 0], ["Sr", "3a", 0, 0, 0.1296], ["Sr", "3a", 0, 0, 0.5167], ["Pd", "3a", 0, 0, 0.3164], ["Pd", "3a", 0, 0, 0.8175], ["Pd", "9b", 0.1665, 0.8335, 0.9021], ["Pd", "9b", 0.168, 0.832, 0.3989], ["Zn", "3a", 0, 0, 0.6477]], "relaxed_in": "r²SCAN", "starting_structure": "a calculated one from the Alexandria database"}, "ground_state": {"method": "r²SCAN", "program": "dft", "energy_above_hull_meV_per_atom": 90, "magnetic_order": "none"}, "notes_on_the_results": {"notes": ["The free electrons' plasma energy is 3.14 eV (3.3 across c and 2.9 along c). The plasmon is given for light polarised across c, where the crystal conducts best. That polarisation's ε₁ first rises through zero at 0.56 eV, but with an ε₂ of 48 that is too damped to count as a plasmon. The lowest zero that is sharp, or has little loss, is the plasmon at 9.07 eV.", "Up to 8 eV, the mean ε₂ of the transitions between bands has a local peak of 55 at 0.6 eV. For light polarised across c, the ε₂ of the transitions between bands is already over 1 at 0.3 eV, the lowest energy that is looked at, so no onset is given. A clear window, in which it stays under 1 just above the plasmon, is looked for only where the plasmon lies under 5 eV.", "At 633 nm, depending on the polarisation, it reflects 58% across c and 62% along c, a contrast of 4 points.", "The absorption of a small sphere of it in water has no strong, clear peak between 0.5 and 5 eV, but rises to 73 μm² per μm³ by 5 eV. The sphere's plasmon needs ε₁ near −3.5 and a small ε₂.", "From 0.88 eV to 1.45 eV, ε₁ is negative for one polarisation and positive for another, and that is the widest of several such stretches. But to count as hyperbolic it has to be larger in size than ε₂ in both, and no such range is 0.05 eV wide. Within that stretch it comes nearest at 1.08 eV, where ε is 3.6 + 28i across c and −4.4 + 37i along c."]}, "run_times": {"this_property": ["r²SCAN single point with independent-particle optics (12 atoms, 256 k-points, 217 bands, k·p interpolation between the k-points): 3.1 min on 4 vCPUs (Intel Xeon)."]}}